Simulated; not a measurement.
{"guest": "Ag", "face": "Ti₅Si₃(0001)", "about": "Ag in place of Si, from the face inwards. That bears on whether it gathers at the face of a growing film of Ti5Si3, or is buried in it. The face was cut from the crystal with a = 7.44, c = 5.10 Å, with Si and Ti outermost. In r²SCAN+rVV10 a thinner clean slab has a lower magnetic state, which isn't used.", "method": "Plane-wave PAW DFT in VASP 6.6.1, with its usual datasets at 450 eV. rev-vdW-DF2 made the structures, from the proposals of the learned potential PET-MAD. RPBE, BEEF-vdW and r²SCAN+rVV10 are single points on those, with all lengths scaled to each one's own lattice. The face is an ideal one, in a small cell with no other defect, and energies are electronic unless they say otherwise. The slab is Ti28Si18, 12.8 Å thick with its lowest 16 atoms held, in a cell of 0.48 nm² by 26.3 Å. Its k-mesh is 3×3 for structures and 5×5 for energies, which are extrapolated from a Gaussian smearing of 0.2 eV, and have a dipole correction. The slab's runs have no spin, and each state was tested for a magnet from one start in rev-vdW-DF2. Against rev-vdW-DF2's, lengths are +1.1% in RPBE, +0.2% in BEEF-vdW, +0.0% in r²SCAN+rVV10. The guest is counted from solid Ag, and the atom that it replaces from solid Si, which needn't be in equilibrium with this compound.", "search": "One Si atom was replaced in each of 3 of its planes. At each site, PET-MAD relaxed 32 starts up to 1.5 Å off the site, and DFT the lowest one or two that stayed within 2.4 Å of it and left the other atoms on theirs. Any structure in which whole planes of the film had slid was set aside, even if lower, since these values are for the unfaulted film. The guest may be lower between the atoms, on top of the face, or where a neighbour has filled the site, none of which is sought here, and nor is any barrier.", "known_errors": ["Our check against measurements, mostly quoted ones, had only lone atoms in pure metals, with no halogen and only two on a lattice site. It added the interstitials' zero-point energies. For the deepest H's energy against the enthalpy of solution in the bulk, in 14 cases (H), rev-vdW-DF2 was off by a mean 0.11 eV (24% of their mean size), and by 21% in the changes between them, which met our mark. The first figure is 42% in RPBE, 52% in BEEF-vdW and 23% in r²SCAN+rVV10. For the face's state against the deepest, beside the enthalpy of segregation, in 15 cases (C, S, Si and H), rev-vdW-DF2 was off by a mean 0.29 eV (23% of their mean size), and by 56% in the changes between them, which missed our mark. The first figure is 25% in RPBE, 25% in BEEF-vdW and 30% in r²SCAN+rVV10. Those on a lattice site were off by 0.70 eV (50%) and 0.75 eV (79%), against measurements that we had marked beforehand as weak.", "In random samples, the differences between a case's states and tops moved by a mean 0.01 eV (1% of their mean size) and at most 0.10 eV, in 174 cases, with two more k-points each way in rev-vdW-DF2. Lone atoms' formation energies then moved by a mean 0.01 eV (1% of their mean size) and at most 0.14 eV, in 171 cases. The Bader charges' grid wasn't tested.", "Our DFT code, a second code with its own datasets, differed on the energies between states and tops by a mean 0.02 eV (1% of their mean size) and at most 0.14 eV, in 122 cases, and in r²SCAN+rVV10 by a mean 0.02 eV (1% of their mean size) and at most 0.15 eV, in 122 cases. It didn't repeat the formation energies.", "On lattice sites, a larger slab moved those differences in rev-vdW-DF2 by a mean 0.11 eV (13% of their mean size) and at most 0.53 eV, in 18 cases, and the formation energies by a mean 0.09 eV (5% of their mean size) and at most 0.59 eV, in 20 cases.", "Between the atoms, a larger slab moved those differences in rev-vdW-DF2 by a mean 0.08 eV (4% of their mean size) and at most 0.37 eV, in 9 cases, and the formation energies by a mean 0.05 eV (4% of their mean size) and at most 0.20 eV, in 9 cases.", "With three times the starts, on the same potential, 1 of 119 states and 1 of 15 tops were new or over 0.05 eV lower."], "sites": [{"site_under_the_outermost_atoms_Å": 0.0, "the_guest_lies": "beside or over the vacancy, rather than in it", "formation_energy_eV": {"rev-vdW-DF2": 1.74, "RPBE": 1.64, "BEEF-vdW": 1.63, "r²SCAN+rVV10": 2.09, "range": "0.46 eV, 26% of their mean size", "signs": "agree"}, "energy_over_that_at_5.1_Å_eV": {"rev-vdW-DF2": -1.05, "RPBE": -1.19, "BEEF-vdW": -1.44, "r²SCAN+rVV10": -0.88, "range": "0.56 eV, 49% of their mean size", "signs": "agree"}, "in_rev-vdW-DF2": {"move_off_the_site_Å": 0.82, "height_over_the_clean_face's_outermost_atoms_Å": 0.78, "nearest_neighbours_Å": {"Ti": [2.78, 2.78, 2.88, 2.88, 3.05]}, "bader_charge_e": -0.72, "largest_move_of_a_film_atom_Å": 0.45, "it_and_its_neighbours_Å": "Ag 0.00 0.00 0.78; Ti -1.42 -1.47 -1.11; Ti 1.98 0.50 -1.11; Ti -2.46 1.16 -0.18; Ti 0.23 2.71 -0.18; Ti 1.42 -2.47 -0.32"}}, {"site_under_the_outermost_atoms_Å": 2.6, "the_guest_lies": "in the site", "formation_energy_eV": {"rev-vdW-DF2": 2.61, "RPBE": 2.66, "BEEF-vdW": 2.89, "r²SCAN+rVV10": 2.76, "range": "0.28 eV, 10% of their mean size", "signs": "agree"}, "energy_over_that_at_5.1_Å_eV": {"rev-vdW-DF2": -0.18, "RPBE": -0.17, "BEEF-vdW": -0.18, "r²SCAN+rVV10": -0.21, "range": "0.04 eV, 22% of their mean size", "signs": "agree"}, "in_rev-vdW-DF2": {"move_off_the_site_Å": 0.07, "height_over_the_clean_face's_outermost_atoms_Å": -2.55, "nearest_neighbours_Å": {"Ti": [2.62, 2.63, 2.63, 2.69, 2.69, 2.73, 2.81, 2.81, 2.88], "Si": [2.9, 2.93]}, "bader_charge_e": -1.45, "largest_move_of_a_film_atom_Å": 0.14, "it_and_its_neighbours_Å": "Ag 0.00 0.00 -2.55; Ti -1.10 0.00 -0.17; Ti 0.71 2.18 -3.85; Ti 0.71 -2.18 -3.85; Ti -2.15 1.61 -2.56; Ti -2.15 -1.61 -2.56; Ti 2.73 0.00 -2.62; Ti 0.74 -2.26 -1.05; Ti 0.74 2.26 -1.05; Ti -1.18 0.00 -5.18; Si 1.55 0.00 -0.10; Si 1.50 0.00 -5.07"}}, {"site_under_the_outermost_atoms_Å": 5.1, "the_guest_lies": "in the site", "formation_energy_eV": {"rev-vdW-DF2": 2.79, "RPBE": 2.83, "BEEF-vdW": 3.07, "r²SCAN+rVV10": 2.97, "range": "0.28 eV, 10% of their mean size", "signs": "agree"}, "in_rev-vdW-DF2": {"move_off_the_site_Å": 0.06, "height_over_the_clean_face's_outermost_atoms_Å": -5.08, "nearest_neighbours_Å": {"Ti": [2.64, 2.64, 2.67, 2.67, 2.68, 2.68, 2.77, 2.85, 2.86], "Si": [2.91, 3.0]}, "bader_charge_e": -1.47, "largest_move_of_a_film_atom_Å": 0.13, "it_and_its_neighbours_Å": "Ag 0.00 0.00 -5.08; Ti -2.45 0.99 -5.10; Ti 0.37 2.62 -5.10; Ti -1.52 -1.78 -3.80; Ti 2.30 0.43 -3.80; Ti -1.50 -1.77 -6.42; Ti 2.28 0.42 -6.42; Ti 1.38 -2.40 -5.11; Ti -0.57 0.99 -2.46; Ti -0.56 0.97 -7.71; Si 0.78 -1.35 -2.62; Si 0.79 -1.36 -7.63"}}], "run_times": ["rev-vdW-DF2 single points on a crystal at several volumes in VASP, 3 runs (1 to 16 atoms): 347 to 1,258 s each on 16 vCPUs (AMD EPYC, Intel Xeon).", "RPBE single points on a crystal at several volumes in VASP, 3 runs (1 to 16 atoms): 23 to 595 s each on 16 vCPUs (AMD EPYC).", "BEEF-vdW single points on a crystal at several volumes in VASP, 3 runs (1 to 16 atoms): 395 to 1,285 s each on 16 vCPUs (AMD EPYC, Intel Xeon).", "r²SCAN+rVV10 single points on a crystal at several volumes in VASP, 3 runs (1 to 16 atoms): 118 to 1,272 s each on 16 vCPUs (AMD EPYC, Intel Xeon).", "a search with the learned potential PET-MAD, 4 runs (46 atoms): 35 to 47 s each on 16 vCPUs (AMD EPYC, Intel Xeon).", "rev-vdW-DF2 relaxation of a slab in VASP, with the learned potential PET-MAD choosing the steps, 5 runs (46 atoms): 535 to 929 s each on 16 vCPUs (AMD EPYC, Intel Xeon).", "rev-vdW-DF2 single point on a slab in VASP, with Bader's charges by critic2, 4 runs (46 atoms): 762 to 1,152 s each on 16 vCPUs (AMD EPYC, Intel Xeon).", "RPBE, BEEF-vdW and r²SCAN+rVV10 single points on a slab in VASP, 4 runs (46 atoms): 2,861 to 3,816 s each on 16 vCPUs (AMD EPYC, Intel Xeon).", "rev-vdW-DF2 test for spin in VASP, 4 runs (46 atoms): 6,282 to 9,494 s each on 16 vCPUs (AMD EPYC, Intel Xeon)."]}